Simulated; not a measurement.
{"formula": "YFe3Si2", "space_group": "P6/mmm", "property": "magnetic ground state among collinear orders", "method": {"name": "r²SCAN", "program": "dft", "known_error": "On metals of V to Ni other than oxides and halides in our tests, it told rightly whether a magnet has a net moment or is an antiferromagnet in 82 of 96, made strong magnets' net moments 14% too large on average, and gave moments to 13 of 22 that have no magnetic order. Its competing phases and elements may have used any of our builds. Put on one zero, their energies agreed within 0.13 meV per atom in nine of ten, but about one magnetic run in fifty ended in another state."}, "notes": ["The moments are spins alone, and a site's is that within a sphere whose radius is about 0.4 of its atom's shortest bond.", "r²SCAN puts the magnetic metals Cr, Fe and Co too low in energy beside many of their compounds, so one that has been made can seem unstable, most of all where that element is among its competing phases.", "Plain r²SCAN's moments in the antiferromagnetic metals that we tested were about right where the measured ones are large, but 1 to 2 μB too high where those are about 2 μB or less. Plain r²SCAN also gives moments, small or large, to many metals that have no magnetic order."], "caution": "Some of these results are doubtful; see the notes after them.", "structure": {"cell": {"a": 5.119, "c": 3.793}, "sites": [["Y", "1a", 0, 0, 0], ["Fe", "3g", 0.5, 0, 0.5], ["Si", "2c", "1/3", "2/3", 0]], "relaxed_in": "r²SCAN", "starting_structure": "a calculated one from the Alexandria database"}, "values": {"magnetic_order": "antiferromagnetic", "kind_of_order_is_decided_in_this_method": true, "net_moment_μB_per_formula_unit": 0.0, "site_moments_μB": {"Fe": [2.29, -2.29]}, "list_of_orders": [{"order": "the ground state's order (spins opposed in none of the Fe–Fe pairs at 2.54 Å, all at 3.80 Å and none at 4.41 Å)", "energy_meV_per_magnetic_atom": -92}, {"order": "parallel spins", "energy_meV_per_magnetic_atom": 0}, {"order": "spins opposed in 1/3 of the Fe–Fe pairs at 2.54 Å, all at 3.80 Å and 2/3 at 4.41 Å", "energy_meV_per_magnetic_atom": 60}, {"order": "spins opposed in 1/3 of the Fe–Fe pairs at 2.54 Å, none at 3.80 Å and 2/3 at 4.41 Å", "energy_meV_per_magnetic_atom": 121}]}, "ground_state": {"method": "r²SCAN", "program": "dft", "energy_above_hull_meV_per_atom": 35}, "notes_on_the_results": {"notes": ["By their coarse meshes of k-points, the list's energies can be several meV off.", "The crystal lies 35 meV per atom above another structure of this formula, one from Alexandria in space group P6_3/mmc.", "Spins are parallel out to 2.56 Å, and opposed in all of the Fe–Fe pairs at 3.79 Å and in none at 4.43 Å. The spins form alternating (001) layers, 3.8 Å apart.", "This is the lowest state found from 14 collinear starts. The list's distances and energies, per Fe, are from rougher runs with fewer k-points, on the structure relaxed from parallel spins. With the two compared states relaxed and with the full k-points, this state lies 90 meV per Fe below parallel spins. The list leaves out further states, from +143 up."]}}